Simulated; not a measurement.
{"formula": "Y3NiB7", "space_group": "Cmcm", "property": "optical response and colour of a metal", "method": {"name": "r²SCAN", "program": "dft", "known_error": "In our tests on 21 metals, its reflectance near 633 nm missed the measured one by 4 percentage points in the median, but by 19 to 28 in copper, TiN and AuAl₂, and in an earlier test by 38 in VN."}, "notes": ["The spectrum is that of independent particles, without local fields or spin–orbit coupling. The free electrons' damping isn't calculated, but taken as 0.1 eV. The transitions between bands are smeared by 0.1 eV, and their lifetimes, which would smooth peaks and dips, are left out.", "A reflectance is a flat surface's at normal incidence, and the colour is that of its mirror reflection in daylight. They and ε are means over polarisations. The film is free-standing and has that mean ε, and the sunlight is AM1.5G. The sphere is far smaller than the wavelength, and a value for a range is a mean over photon energy.", "The lowest plasmon is taken as the first energy at which ε₁ rises through zero with an ε₂ under 2, or under 5 if that zero is sharp. The strongest peak of energy loss can lie far higher. Over 8 eV ε₁ often grazes zero, so the plasmon can be many eV wide, and another zero could have counted. Its energy hasn't been tested against measurement."], "values": {"unscreened_plasma_energy_of_free_electrons_eV": 2.58, "least_unscreened_plasma_energy_over_polarisations_eV": 1.84, "polarisation_of_plasmon_and_onset": "along a", "lowest_plasmon_eV": 17.98, "interband_onset_eV": null, "reflectance_percent": {"450 nm": 39, "550 nm": 43, "633 nm": 41, "650 nm": 40}, "permittivity_at_633_nm": {"ε1": 6.9, "ε2": 13}, "interband_ε2": {"0.5 eV": 69, "0.75 eV": 33, "1 eV": 19, "1.25 eV": 12, "1.5 eV": 12, "2 eV": 13, "3 eV": 12, "5 eV": 7.8}, "colour_CIELAB": {"L*": 71, "a*": -1, "b*": 3, "C*": 3}, "sunlight_absorbed_by_an_opaque_piece_percent": 53, "daylight_through_a_10_nm_film_percent": 33, "width_of_hyperbolic_range_eV": 0.0, "absorption_of_a_small_sphere_in_water_um2_per_um3": {"400 to 700 nm": 14, "700 to 1350 nm": 8.6}, "mean_interband_ε2_from_800_to_2500_nm": 26}, "structure": {"cell": {"a": 3.428, "b": 15.779, "c": 9.353}, "sites": [["Y", "4c", 0, 0.2432, 0.25], ["Y", "8f", 0, 0.1058, 0.5619], ["Ni", "4c", 0, 0.0553, 0.25], ["B", "4c", 0, 0.4634, 0.25], ["B", "8f", 0, 0.2729, 0.5327], ["B", "8f", 0, 0.3708, 0.6518], ["B", "8f", 0, 0.479, 0.5934]], "relaxed_in": "r²SCAN", "starting_structure": "a calculated one from the Alexandria database"}, "ground_state": {"method": "r²SCAN", "program": "dft", "energy_above_hull_meV_per_atom": 95, "magnetic_order": "none"}, "notes_on_the_results": {"notes": ["The free electrons' plasma energy is 2.58 eV (3.5 along a, 1.8 along b and 2.1 along c). The plasmon is given for light polarised along a, where the crystal conducts best. That polarisation's ε₁ first rises through zero at 1.31 eV, but with an ε₂ of 9.9 that is too damped to count as a plasmon. The lowest zero that is sharp, or has little loss, is the plasmon at 17.98 eV.", "For light polarised along a, the ε₂ of the transitions between bands is already over 1 at 0.3 eV, the lowest energy that is looked at, so no onset is given. A clear window, in which it stays under 1 just above the plasmon, is looked for only where the plasmon lies under 5 eV.", "At 633 nm, depending on the polarisation, it reflects 41% along a, 43% along b and 39% along c, a contrast of 3 points by the unrounded values.", "The absorption of a small sphere of it in water has no strong, clear peak between 0.5 and 5 eV, but rises to 47 μm² per μm³ by 5 eV. The sphere's plasmon needs ε₁ near −3.5 and a small ε₂.", "From 7.61 eV to 8 eV, the highest that is looked at, ε₁ is negative for one polarisation and positive for another, and that is the widest of several such stretches. But to count as hyperbolic it has to be larger in size than ε₂ in both, and no such range is 0.05 eV wide. Within that stretch it comes nearest at 7.99 eV, where ε is −0.40 + 6.2i along a, −0.35 + 7.2i along b and 0.56 + 7.0i along c."]}, "run_times": {"this_property": ["r²SCAN single point with independent-particle optics (22 atoms, 240 k-points, 120-point k-mesh for the optics, 196 bands, k·p interpolation between the k-points): 73 s on 16 vCPUs (Intel Xeon)."]}}